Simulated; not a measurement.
{"film": "amorphous Ga–Zn oxide (Ga:Zn = 5:1)", "defect": "an oxygen vacancy", "series": "Oxygen vacancies in amorphous Ga–Zn oxide (Ga:Zn = 5:1), from site to site", "method": "Plane-wave PAW DFT in our DFT code, at the one k-point (¼, ¼, ¼) and at the film's own fixed lattice. r²SCAN found the structures, with the middle of a smooth cutoff at 330 eV in the searches and then at 540 eV. HSE06, DD-PBE0 and HISS are single points at those structures, at 510 eV. DD-PBE0 has 1/ε∞ = 0.309 of exact exchange, by the film's calculated ε∞, and HISS is a double range-separated hybrid. An even number of electrons was relaxed without spin, and then tested for a lower magnetic state in r²SCAN, but in the hybrids only at saddles with a narrow gap. \"HSE06, relaxed\" is no single point, but has each structure converged again in HSE06. At each charge DFT relaxed starting structures about the site, and for a full shell that stayed there a learned potential proposed more. The lowest form at the site was taken, which needn't be the lowest in the cell. Where hops were searched, it then settled, step by step, into any lower minimum that it reaches with its electrons kept, either over less than 0.2 eV or, if that minimum is no hop away, by a way no higher than its lowest hop. Values are for the settled form unless they say otherwise. A vacancy lies at that O site of the perfect film which is left over when all O are matched to those by the least movement, so it can move while trapped electrons stay on some of the same metals. An ionised one often settles at another site, and its main level then includes that move. Annealing, which wasn't done, would let an ionised one find lower sites and the glass close up further about it, and so raise its levels. A formation energy has the Fermi level at the conduction edge, counts O from ½O₂ and H from ½H₂ at rest, and has Kumagai and Oba's correction for a charge's images. A level (q/q′) is the Fermi level at which those charges tie. Levels are counted from the same method's conduction edge in the perfect cell, with its atoms at rest, so a negative one is in the gap and a positive one in the band. That edge is at Γ, from a 2×2×2 mesh. Electrons that spread over more than a quarter of the atoms are the band's, and give no value. Atoms' shares and charges, lengths and harmonic wavenumbers are r²SCAN's. A free energy adds the ideal gas and three modes for each atom that comes or goes, and no other change in the film's vibrations or edges. To see whether the glass itself had relaxed, each full shell's form was undone, with any missing O put back in the best of up to 25 holes. A form one hop away wasn't, and may include such a gain. It's the end of one of the lowest few hops, and others may end lower. In, Ga and Zn count as bonded to O within 2.65, 2.35 and 2.5 Å, and to H within 2.45, 2.2 and 2.25. A bond to O is broken or made if it passes that by 0.15 Å on both sides. Coordinates are in Å from the O, the vacant site, the H or the middle of two H.", "film's_making": "The film is modelled by 8 cubic, periodic and stoichiometric cells of 174 atoms, with no surface and no hydrogen of their own. A learned potential cooled each from a melt, at 10 K/ps from 1,900 to 700 K, at no pressure. r²SCAN relaxed the cells to zero pressure, though a cube keeps a shear stress of about 1 GPa, and aged them: it put a vacancy (neutral, and +2) or a proton at each O, or a hydride beside each metal atom, relaxed, undid that and relaxed again, and kept any form that was over 0.04 eV lower with no O–O or metal–metal bond. A wider search can still find lower ones. A sputtered or ALD film isn't made so, and its structure may differ.", "known_errors": "At 34 sites r²SCAN's search was repeated with twice the effort and another seed. Of their 60 forms, 49 kept their energy within 0.05 eV. Seven came out lower, by up to 0.4 eV (about 30% of r²SCAN's gap), and four higher, by up to 0.75. Forms in five compositions were relaxed again in cells eight times as large, in r²SCAN at the lower cutoff and with no new search. Some bare vacancies then gave their electrons to the band, and fell by 0.4 to 1.5 eV (30% of r²SCAN's gap or more), so the small cell can hold forms that a film wouldn't. They were all three neutral ones whose filled level lay within 0.3 eV of the conduction edge, three of 13 from there to 0.7, and seven of nine at +1 within 0.6, but none of 13 deeper forms. With electrons kept at the defect, 39 levels moved by 0.05 eV (root mean square; 4% of that gap), and 81 formation energies by 0.06, but 20 others, in which more than five atoms move over 0.5 Å, by 0.18 (15%). At the same structures, 16 r²SCAN levels differed in VASP by 0.04 eV, and 40 formation energies by 0.07 (root mean squares; 3 and 5% of the gap). From each method's conduction edge, 29 levels lay on average 0.57 eV higher in r²SCAN than in the RPA with G₀W₀'s edge, and 0.40 higher in HSE06 (19 and 14% of G₀W₀'s gap). DD-PBE0's and HISS's differed from the RPA's by 2 and 5% of it (root mean squares), though their gaps are 17% wider. Where the ionised vacancy barely stays at its site, how far it settles depends on the search. ", "lab_check": "We found no measured thermodynamic level or formation energy of this defect in an amorphous film, so those and their trends with composition are unchecked. In crystalline ZnO, each method makes the vacancy deep, with no stable +1 charge, as is observed. Its filled level's depth there was 32% (1.0 eV) less than its absorption peak's energy in HSE06, which misses our bar of 0.8 eV, and 9 to 11% less in DD-PBE0 and HISS. With no bar set, 53 neutral vacancies' filled levels in amorphous InGaZnO₄ were compared with the mean optical depths of states in two sorts of transistor, which were put down to vacancies only by comparison with DFT. On average HSE06's were 17 and 31% too shallow, DD-PBE0's 36 and 13% too deep, and HISS's within 15%. HSE06's gap of amorphous InGaZnO₄ is 21% under measured ones, and DD-PBE0's and HISS's are 8 to 9% over.", "cell": {"atoms": "Ga60 Zn12 O102", "side_Å": 12.77, "film's_density_g/cm³": 5.2}, "site": "cell 1, site 154 (Ga3), an O that was chosen at random, apart from its cell's others, but its defect then led to a lower form of the cell, in which it needn't be a typical one", "that_O_in_the_perfect_film": {"its_metals_(and_how_many_O_each_has)": "Ga at 1.87 Å (4 O), Ga at 1.92 Å (4 O), Ga at 1.93 Å (5 O)", "Bader_charge_e": -1.31, "electron's_potential_energy_over_the_mean_at_O_eV": -0.31, "atoms_within_3.5_Å_xyz": "O 0.00 0.00 0.00; Ga -0.23 -0.42 1.80; Ga -1.27 1.35 -0.49; Ga 0.51 -1.41 -1.22; O -1.32 -1.35 -1.85; O -2.72 0.27 0.12; O 2.16 -0.83 -1.85; O 0.29 1.09 2.75; Ga -2.56 -1.46 -0.50; O -1.16 2.65 0.77; O -1.76 -2.33 0.91; O 0.58 -3.04 -0.23; O 0.59 -1.95 2.42; O -1.48 1.98 -2.26; O -1.88 -0.52 2.80"}, "cell's_gap_eV": {"r²SCAN": 2.08, "HSE06": 3.25, "DD-PBE0": 4.56, "HISS": 4.27, "HSE06, relaxed": 3.28}, "calculated_static_permittivity_in_the_correction": 11.0, "charges": [{"charge": "+2", "starting_structures": "28, of which 6 went to another place or bonding", "film's_change": {"furthest_move": "Ga by 1.13 Å", "move_over_0.5_Å": "2 Ga, 2 Zn and 1 O", "bonds_broken": "2 Zn–O", "bonds_made": "2 Ga–O and 2 Zn–O"}, "atoms_within_3.5_Å_xyz": "Ga -0.55 -0.79 2.04; Ga 0.62 -1.74 -1.41; O -1.18 -1.29 -1.75; O 0.31 0.79 2.36; O -2.58 0.30 0.29; Ga -2.48 -1.39 -0.44; O -1.70 -2.12 1.09; O 0.54 -2.90 0.00; O 2.15 -0.87 -1.85; Ga -2.23 1.95 -0.52; O -1.33 2.76 0.83; Zn 0.22 2.73 1.88; O 0.61 -2.04 2.69; O -1.48 2.11 -2.27", "formation_energy_eV": {"r²SCAN": 5.09, "HSE06": 5.4, "DD-PBE0": 6.49, "HISS": 6.31, "HSE06, relaxed": 5.42}, "of_which_the_images'_correction_in_r²SCAN_eV": 0.46, "a_lower_form_one_hop_away": {"hop": "the vacancy moves", "barrier_in_r²SCAN_eV": 0.26, "formation_energy_eV": {"r²SCAN": 3.76, "HSE06": 4.03, "DD-PBE0": 5.13, "HISS": 4.95, "HSE06, relaxed": 4.05}}}, {"charge": "+1", "starting_structures": "5", "trapped_electrons": {"of_the_highest_filled_level": "Ga with 3 O has 36% (and gains 0.51 e), Ga with 4 O has 11% (and gains 0.17 e)", "closest_of_those_metals": "Ga–Ga at 3.34 Å, against 3.27 in the perfect film"}, "film's_change": {"furthest_move": "Ga by 1.11 Å", "move_over_0.5_Å": "1 Ga and 1 Zn", "bonds_broken": "1 Zn–O", "bonds_made": "1 Ga–O and 1 Zn–O"}, "trapped_electrons'_Kohn–Sham_level_eV": {"r²SCAN": -1.18, "HSE06": -1.81, "DD-PBE0": -2.96, "HISS": -2.45, "HSE06, relaxed": -1.8}, "formation_energy_eV": {"r²SCAN": 4.74, "HSE06": 4.88, "DD-PBE0": 5.48, "HISS": 5.55, "HSE06, relaxed": 4.9}, "of_which_the_images'_correction_in_r²SCAN_eV": 0.12}, {"charge": "0", "starting_structures": "34", "trapped_electrons": {"of_the_highest_filled_level": "Ga with 3 O has 22% (and gains 0.63 e), Ga with 3 O has 21% (and gains 0.62 e)", "closest_of_those_metals": "Ga–Ga at 2.55 Å, against 3.27 in the perfect film"}, "film's_change": {"furthest_move": "Ga by 1.11 Å", "move_over_0.5_Å": "2 Ga and 1 Zn", "bonds_broken": "1 Ga–O and 1 Zn–O", "bonds_made": "1 Ga–O and 1 Zn–O"}, "atoms_within_3.5_Å_xyz": "Ga 0.54 -1.17 -0.75; Ga -0.18 -0.52 1.60; O -1.21 -1.22 -1.76; O -2.70 0.29 0.18; O 2.10 -0.85 -1.73; O 0.28 0.97 2.70; Ga -2.52 -1.42 -0.51; Ga -2.22 1.92 -0.55; O -1.80 -2.35 0.90; O -1.33 2.68 0.84; O 0.59 -3.08 -0.23; O 0.58 -2.03 2.46; O -1.88 -0.52 2.75; Zn 0.19 2.83 1.99", "trapped_electrons'_Kohn–Sham_level_eV": {"r²SCAN": -1.77, "HSE06": -2.54, "DD-PBE0": -3.71, "HISS": -3.23, "HSE06, relaxed": -2.54}, "formation_energy_eV": {"r²SCAN": 3.74, "HSE06": 3.56, "DD-PBE0": 3.65, "HISS": 3.88, "HSE06, relaxed": 3.56}}], "level_(+2/0)_from_the_conduction_edge_eV": {"r²SCAN": -0.67, "HSE06": -0.92, "DD-PBE0": -1.42, "HISS": -1.21, "HSE06, relaxed": -0.93}, "that_level_with_the_lower_forms_one_hop_away_eV": {"r²SCAN": -0.01, "HSE06": -0.24, "DD-PBE0": -0.74, "HISS": -0.54, "HSE06, relaxed": -0.24}, "stable_charge_at_the_conduction_edge,_before_any_hop": {"r²SCAN": "0", "HSE06": "0", "DD-PBE0": "0", "HISS": "0", "HSE06, relaxed": "0"}, "those_methods_agree_on_it": true, "levels_with_every_charge_at_the_chosen_site_eV": {"(+2/+1)": {"r²SCAN": -0.35, "HSE06": -0.52, "DD-PBE0": -1.01, "HISS": -0.75, "HSE06, relaxed": -0.52}, "(+1/0)": {"r²SCAN": -0.99, "HSE06": -1.32, "DD-PBE0": -1.84, "HISS": -1.67, "HSE06, relaxed": -1.33}}, "correlation_energy_U_there,_the_second_electron's_level_less_the_first's_eV": {"r²SCAN": -0.64, "HSE06": -0.8, "DD-PBE0": -0.83, "HISS": -0.92, "HSE06, relaxed": -0.81}, "notes": ["Adding this defect and undoing it lowered the cell by 0.07 eV in r²SCAN, so the search began again from the lower cell, in which the chosen O may have moved, and all values are counted from that.", "At charge +2, the film doesn't go back once the defect is undone, but in r²SCAN stays 0.08 eV over where it began."], "note_on_the_runs": "A run of rough relaxations has up to four, with the time of all and the steps of the longest.", "run_times": ["rough r²SCAN relaxations of a search, in our DFT code, 61 runs (173 to 174 atoms): 63 to 2,105 s each on 4 vCPUs (AMD EPYC, Intel Xeon).", "relaxations with a learned potential, and not DFT, 4 runs (173 atoms): 3 to 8 s each on one shared H100.", "r²SCAN relaxation and single point, in our DFT code, 6 runs (173 to 174 atoms): 177 to 872 s each on 8 vCPUs (AMD EPYC, Intel Xeon).", "single points in HSE06, DD-PBE0, HISS, with the search for lower states, in our DFT code, 4 runs (173 to 174 atoms): 38 to 113 s each on one H100.", "HSE06 relaxation and single point, in our DFT code, 4 runs (173 to 174 atoms): 22 to 43 s each on one H100.", "the molecule O₂ in each method, in our DFT code (2 atoms): 44 s on one H200.", "r²SCAN force constants by finite differences, in our DFT code (174 atoms): 208 s on 8 vCPUs (AMD EPYC).", "single points in r²SCAN, HSE06, DD-PBE0, HISS, with the search for lower states, in our DFT code (174 atoms): 125 s on one H100.", "single points in HSE06, with the search for lower states, in our DFT code (174 atoms): 46 s on one H100."]}